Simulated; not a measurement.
{"material": "amorphous Nb₀.₉Hf₀.₁O₂.₄₅ on monolayer WS₂", "family": "amorphous insulators on monolayer channels", "design": {"channel": "WS2", "host": "Nb", "guest": "Hf", "share": 0.1, "nitrogen": 0}, "what": "one cell of amorphous Nb₀.₉Hf₀.₁O₂.₄₅", "formula": "Hf3Nb26O71", "method": "Quenched from the melt with the learned potential PET-MAD, which also gave the vibrations, and relaxed with its cell in r²SCAN (our DFT code). The gap with vibrations is from one snapshot, so its difference from the gap at rest is noisy. A gap is at Γ. It passes over one filled level for every 20 anions, and up to as many empty ones that are spread over fewer than ten atoms. The number of empty levels that are passed over is 0 in r²SCAN, 0 in HSE06, and in dielectric-dependent PBE0 0 at rest and 1 in the snapshot. So those four gaps may not all end on the same level. With no empty level passed over in each, and the same filled ones, the gaps would be 3.46, 4.46, 5.00 and 4.73 eV. Our DFT code is version 0.2.0, and VASP is version 6.6.1, in our patched build r10. PET-MAD gives forces in two ways, as the gradient of its energy and by a quicker direct prediction, which needn't agree with it. This cell was quenched with the gradient, and the glasses in the method's own check against measurements with the direct forces. The optical permittivity is from r²SCAN in VASP.", "check_against_measurements": {"summary": "This method failed its check, against 20 barriers for holes by photoemission on MoS₂ and WS₂ of one or more layers. A change of insulator was 1.31 eV off (root mean square), where 0.5 was allowed and predicting no change gives 1.28. The values were 1.0 eV off, and the worst, one each of TiO₂ and ZnO, 2.5 eV. Three changes of channel on silica were 0.95 eV off, against 0.57. Six conduction edges by internal photoemission were from 0.4 eV too low to 1.4 eV too high. These figures are from before hydrogen was tethered to the anions in the melt. The channel's gap, which the barrier for electrons subtracts, is unchecked, as are the density, the permittivity and the bonds.", "properties": {}}, "caveats": ["By our own rule, a cell is partly crystallised if its cations' strongest Bragg peak is over half a perfect crystal's. Glassy ones have 0.15 to 0.4 of it, and some lie between.", "The hybrid's gaps of these glasses can miss those of real films by about 2 eV either way. Silica's is 9.9 eV against a measured 8.9 (Afanas'ev and Stesmans, 2000)."], "quench_ps": 14.1, "partly_crystallised": false, "density_g_cm3": 4.493, "optical_permittivity_zz": 4.439, "gap_ev": {"r2scan": 3.457, "hse06": 4.457, "dielectric_dependent_pbe0": 5.0, "dielectric_dependent_pbe0_with_vibrations": 4.873}, "cations": {"Hf": {"anions_around": 6.0, "median_bond_angstrom": 2.061}, "Nb": {"anions_around": 5.5, "median_bond_angstrom": 1.943}}, "largest_force_left_ev_angstrom": 0.036, "structure_from_learned_potential": {"lattice_angstrom": [[11.515, 0.0, 0.0], [0.0, 11.515, 0.0], [0.0, 0.0, 11.515]], "sites_fractional": [["O", 0.5186, 0.418, 0.7275], ["Nb", 0.4652, 0.4405, 0.3852], ["Nb", 0.1345, 0.8874, 0.8509], ["O", 0.0331, 0.8953, 0.382], ["Nb", 0.2015, 0.9224, 0.416], ["O", 0.2089, 0.0303, 0.8349], ["O", 0.7269, 0.0169, 0.7652], ["Nb", 0.4131, 0.2934, 0.7013], ["O", 0.9993, 0.2105, 0.0069], ["O", 0.8984, 0.4271, 0.4304], ["Nb", 0.1938, 0.3041, 0.282], ["O", 0.4025, 0.7396, 0.0629], ["O", 0.6227, 0.9189, 0.116], ["O", 0.0477, 0.1572, 0.7373], ["O", 0.3319, 0.485, 0.9811], ["Nb", 0.9373, 0.7837, 0.3118], ["O", 0.771, 0.6793, 0.5109], ["O", 0.0124, 0.336, 0.2498], ["Nb", 0.6819, 0.6743, 0.3408], ["O", 0.6545, 0.6593, 0.1897], ["O", 0.0545, 0.6591, 0.3736], ["Nb", 0.9901, 0.5104, 0.3155], ["O", 0.6416, 0.0397, 0.5466], ["O", 0.2229, 0.7799, 0.4752], ["O", 0.8221, 0.7606, 0.7323], ["O", 0.2641, 0.2352, 0.6439], ["O", 0.8502, 0.6389, 0.0215], ["O", 0.1518, 0.2609, 0.4395], ["O", 0.804, 0.3432, 0.1141], ["Nb", 0.9341, 0.9109, 0.0331], ["O", 0.7539, 0.2609, 0.5835], ["O", 0.2531, 0.7799, 0.8728], ["O", 0.5746, 0.0133, 0.3311], ["O", 0.1488, 0.472, 0.3585], ["O", 0.516, 0.8917, 0.6347], ["O", 0.1928, 0.3529, 0.1168], ["Nb", 0.3065, 0.6537, 0.9714], ["O", 0.9969, 0.524, 0.1515], ["Nb", 0.5722, 0.0094, 0.7264], ["O", 0.2078, 0.1453, 0.2396], ["O", 0.4595, 0.2955, 0.0781], ["O", 0.2338, 0.92, 0.2573], ["O", 0.7984, 0.0938, 0.3681], ["Nb", 0.1207, 0.1847, 0.5794], ["Nb", 0.5255, 0.9318, 0.4591], ["O", 0.516, 0.9576, 0.8758], ["O", 0.4426, 0.3731, 0.5246], ["Nb", 0.7979, 0.1034, 0.5246], ["Nb", 0.8856, 0.3581, 0.5739], ["O", 0.3858, 0.9708, 0.078], ["Nb", 0.1094, 0.1648, 0.8853], ["O", 0.3843, 0.2701, 0.8569], ["O", 0.9732, 0.7916, 0.1571], ["Nb", 0.4498, 0.569, 0.6986], ["O", 0.1557, 0.0359, 0.5318], ["O", 0.4156, 0.6372, 0.8373], ["Nb", 0.9594, 0.349, 0.0874], ["O", 0.3484, 0.3401, 0.3034], ["O", 0.6022, 0.7407, 0.9617], ["O", 0.6633, 0.165, 0.1397], ["O", 0.8712, 0.0083, 0.1416], ["O", 0.1326, 0.5546, 0.6037], ["Nb", 0.2427, 0.0247, 0.1236], ["Nb", 0.1434, 0.4627, 0.7363], ["O", 0.0189, 0.7723, 0.9338], ["O", 0.6016, 0.5444, 0.4001], ["Hf", 0.7149, 0.025, 0.2265], ["O", 0.1672, 0.6421, 0.0601], ["Nb", 0.6203, 0.3217, 0.1304], ["Nb", 0.7518, 0.6356, 0.6609], ["O", 0.9514, 0.1984, 0.53], ["Hf", 0.8777, 0.9192, 0.7626], ["Nb", 0.6945, 0.6068, 0.9878], ["Nb", 0.016, 0.6107, 0.9942], ["O", 0.3624, 0.561, 0.3667], ["O", 0.1257, 0.9478, 0.0429], ["O", 0.0507, 0.8689, 0.7188], ["O", 0.7119, 0.5729, 0.8373], ["Nb", 0.5146, 0.8698, 0.0159], ["O", 0.582, 0.3592, 0.2769], ["O", 0.8131, 0.881, 0.9395], ["Nb", 0.3175, 0.3247, 0.0037], ["O", 0.2422, 0.1604, 0.0131], ["O", 0.8344, 0.4891, 0.6578], ["O", 0.9868, 0.0008, 0.8904], ["O", 0.5882, 0.643, 0.6518], ["Hf", 0.2204, 0.607, 0.463], ["O", 0.0361, 0.3577, 0.6557], ["O", 0.566, 0.7856, 0.4037], ["O", 0.7852, 0.842, 0.3169], ["O", 0.971, 0.45, 0.956], ["O", 0.3688, 0.9639, 0.4485], ["O", 0.8756, 0.9842, 0.5979], ["O", 0.6266, 0.4649, 0.0403], ["O", 0.5018, 0.1546, 0.6922], ["O", 0.163, 0.3184, 0.8653], ["O", 0.8542, 0.624, 0.3092], ["O", 0.3029, 0.4478, 0.7249], ["O", 0.3538, 0.6199, 0.584], ["O", 0.1134, 0.5742, 0.8496]]}, "structure_after_r2scan": {"lattice_angstrom": [[11.281, -0.015, -0.013], [-0.015, 11.574, 0.082], [-0.013, 0.082, 11.569]], "sites_fractional": [["O", 0.525, 0.4245, 0.7083], ["Nb", 0.4631, 0.437, 0.3824], ["Nb", 0.1421, 0.8881, 0.854], ["O", 0.0256, 0.893, 0.3843], ["Nb", 0.1958, 0.9225, 0.419], ["O", 0.2153, 0.032, 0.8346], ["O", 0.7292, 0.0174, 0.7624], ["Nb", 0.4159, 0.2983, 0.6957], ["O", 0.9973, 0.2082, 0.0011], ["O", 0.8912, 0.4245, 0.4307], ["Nb", 0.1887, 0.3066, 0.2772], ["O", 0.408, 0.7369, 0.0686], ["O", 0.6279, 0.9178, 0.1159], ["O", 0.0454, 0.1544, 0.7351], ["O", 0.3323, 0.4833, 0.9926], ["Nb", 0.9334, 0.7804, 0.3128], ["O", 0.7802, 0.6829, 0.5069], ["O", 0.007, 0.3354, 0.2515], ["Nb", 0.6745, 0.6727, 0.3416], ["O", 0.6391, 0.6594, 0.194], ["O", 0.0465, 0.655, 0.3761], ["Nb", 0.9822, 0.507, 0.3133], ["O", 0.6395, 0.0388, 0.5469], ["O", 0.2183, 0.7782, 0.4729], ["O", 0.8286, 0.7609, 0.7307], ["O", 0.2634, 0.2371, 0.647], ["O", 0.849, 0.6391, 0.0213], ["O", 0.1584, 0.2588, 0.4361], ["O", 0.8095, 0.343, 0.1103], ["Nb", 0.9369, 0.9096, 0.0343], ["O", 0.7526, 0.2572, 0.591], ["O", 0.2635, 0.7827, 0.8804], ["O", 0.5741, 0.0087, 0.3335], ["O", 0.1447, 0.4721, 0.3572], ["O", 0.5088, 0.8953, 0.6391], ["O", 0.1762, 0.3488, 0.1078], ["Nb", 0.3112, 0.6511, 0.9773], ["O", 0.9984, 0.5233, 0.1495], ["Nb", 0.5705, 0.0113, 0.7278], ["O", 0.2117, 0.1498, 0.2351], ["O", 0.461, 0.2908, 0.0776], ["O", 0.2273, 0.925, 0.2604], ["O", 0.8004, 0.0921, 0.3702], ["Nb", 0.12, 0.1856, 0.5766], ["Nb", 0.5229, 0.9289, 0.4629], ["O", 0.5169, 0.9596, 0.8776], ["O", 0.4352, 0.3598, 0.5168], ["Nb", 0.7981, 0.1029, 0.5263], ["Nb", 0.882, 0.359, 0.5772], ["O", 0.3895, 0.9708, 0.0833], ["Nb", 0.1091, 0.1617, 0.8812], ["O", 0.3903, 0.2835, 0.8549], ["O", 0.9741, 0.7896, 0.1595], ["Nb", 0.4527, 0.5752, 0.6983], ["O", 0.1515, 0.0359, 0.5336], ["O", 0.418, 0.6299, 0.8421], ["Nb", 0.9694, 0.3478, 0.0817], ["O", 0.3459, 0.3513, 0.2854], ["O", 0.6045, 0.7429, 0.9581], ["O", 0.6657, 0.1641, 0.1446], ["O", 0.875, 0.0046, 0.1435], ["O", 0.1277, 0.5527, 0.6066], ["Nb", 0.2448, 0.0264, 0.1261], ["Nb", 0.1427, 0.4624, 0.7416], ["O", 0.0228, 0.7727, 0.9362], ["O", 0.6001, 0.54, 0.4074], ["Hf", 0.7165, 0.0226, 0.2299], ["O", 0.1689, 0.6452, 0.065], ["Nb", 0.6252, 0.3208, 0.1305], ["Nb", 0.7558, 0.6406, 0.6561], ["O", 0.9517, 0.2024, 0.526], ["Hf", 0.8825, 0.9196, 0.7623], ["Nb", 0.6921, 0.6049, 0.9817], ["Nb", 0.0176, 0.612, 0.9956], ["O", 0.361, 0.5599, 0.3739], ["O", 0.1278, 0.9491, 0.0425], ["O", 0.0584, 0.8682, 0.7219], ["O", 0.7102, 0.5717, 0.8339], ["Nb", 0.5177, 0.8692, 0.0167], ["O", 0.5862, 0.3611, 0.2749], ["O", 0.8151, 0.8816, 0.9388], ["Nb", 0.3184, 0.3217, 0.0014], ["O", 0.2448, 0.1599, 0.0099], ["O", 0.8337, 0.4913, 0.6566], ["O", 0.9906, 0.0004, 0.8893], ["O", 0.5903, 0.6577, 0.6524], ["Hf", 0.2141, 0.6061, 0.465], ["O", 0.0346, 0.356, 0.6579], ["O", 0.5598, 0.7821, 0.4107], ["O", 0.7781, 0.8384, 0.3145], ["O", 0.9735, 0.4521, 0.9522], ["O", 0.3643, 0.9654, 0.4501], ["O", 0.8803, 0.9852, 0.5977], ["O", 0.6245, 0.4644, 0.0392], ["O", 0.5033, 0.1586, 0.6954], ["O", 0.1626, 0.3175, 0.8615], ["O", 0.8469, 0.6196, 0.3021], ["O", 0.3041, 0.4496, 0.7231], ["O", 0.3506, 0.623, 0.5873], ["O", 0.1232, 0.5767, 0.854]]}, "run_times": ["r²SCAN and HSE06 on the channel in our DFT code, 2 runs (3 to 12 atoms): 22 to 28 s each on 16 vCPUs (AMD EPYC, Intel Xeon).", "melt and quench of the film with PET-MAD, 16 runs (119 atoms): 1,902 to 2,332 s each on 4 vCPUs (AMD EPYC).", "relaxation of the sheet on the film with PET-MAD and D3, 16 runs (155 atoms): 352 to 698 s each on 4 vCPUs (AMD EPYC).", "r²SCAN+rVV10 relaxation of the stack in our DFT code, 16 runs (155 atoms): 66 to 136 s each on 16 vCPUs (AMD EPYC).", "melt, quench and vibrations of the glass with PET-MAD, on its energy's gradient, 6 runs (100 atoms): 2,597 to 3,628 s each on 4 vCPUs (AMD EPYC, Intel Xeon).", "r²SCAN relaxation of the glass in our DFT code, 6 runs (100 atoms): 145 to 1,783 s each on 16 vCPUs (AMD EPYC, Intel Xeon).", "levels of the glass in our DFT code, once with HSE06 and twice with dielectric-dependent PBE0, 6 runs (100 atoms): 257 to 800 s each on 16 vCPUs (AMD EPYC, Intel Xeon)."]}